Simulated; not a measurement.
{"formula": "Cs2UAs2O9", "space_group": "Pmmn", "property": "refractive index and optical absorption", "method": {"name": "r²SCAN by independent particles, moved to HSE06's gap, without excitons, local fields, phonons or spin–orbit coupling", "program": "dft", "known_error": "In our tests on 54 crystals with direct gaps over 1.2 eV, it missed the refractive index measured below the gap by 3% on average, while Abbe numbers were about a quarter too high, and absorption near the edge was often only half the measured."}, "notes": ["The onsets share the error of HSE06's gap.", "The remaining notes are on the crystal's structure and ground state.", "Where empty 5f levels set the gap, that in r²SCAN can be far narrower than a hybrid functional's, and we haven't tested it against measurement.", "With spin–orbit coupling a gap in r²SCAN is usually too narrow, so it needn't be nearer the real one than the gap without."], "caution": "Some of these results are doubtful; see the notes after them.", "values": {"refractive_index_at_long_wavelengths": 1.67, "electronic_permittivity": 2.79, "refractive_index_at_589_nm": 1.69, "refractive_index_at_589_nm_by_polarisation": {"along a": 1.68, "along b": 1.66, "along c": 1.73}, "birefringence_at_long_wavelengths": 0.074, "birefringence_at_589_nm": 0.072, "abbe_number": 49, "onset_of_direct_absorption_at_1_per_μm_eV": 4.97, "onset_above_band_gap_eV": 0.28, "onset_of_direct_absorption_at_10_per_μm_eV": 5.77, "direct_absorption_at_589_nm_per_μm": 0, "efficiency_of_an_ideal_solar_cell_0.5_μm_thick_by_direct_absorption_percent": 0.0}, "structure": {"origin_choice": 2, "cell": {"a": 13.048, "b": 13.325, "c": 6.247}, "sites": [["Cs", "4e", 0.25, 0.0741, 0.4856], ["Cs", "4f", 0.5734, 0.25, 0.4924], ["U", "4c", 0, 0, 0], ["As", "4e", 0.25, 0.6293, 0.9999], ["As", "4f", 0.1263, 0.25, 0.9918], ["O", "2a", 0.25, 0.25, 0.1118], ["O", "2b", 0.25, 0.75, 0.119], ["O", "4e", 0.25, 0.633, 0.7383], ["O", "4f", 0.1312, 0.25, 0.7305], ["O", "8g", 0.0526, 0.0144, 0.7368], ["O", "8g", 0.0713, 0.149, 0.1093], ["O", "8g", 0.1453, 0.5791, 0.1183]], "relaxed_in": "r²SCAN", "starting_structure": "a measured one from the Crystallography Open Database"}, "ground_state": {"method": "r²SCAN", "program": "dft", "energy_above_hull_meV_per_atom": 0, "magnetic_order": "none"}, "notes_on_the_results": {"notes": ["Every transition is moved up by 1.90 eV, which makes the least direct gap 4.70 eV, as in HSE06. That is also its band gap, to within 0.02 eV.", "The transition across r²SCAN's least direct gap, at Γ, is forbidden or nearly so: its Kane energy 2|p|²/m is under 0.01 eV. No transition at that point up to 3.0 eV higher has a mean Kane energy of 1 eV.", "Some polarisation reaches 1 per μm at 4.94 eV, and at 5.45 eV all of them do, a spread of 0.51 eV. By axis, it is first reached at 4.94 eV along a, 4.95 eV along b and 5.45 eV along c.", "Up to 12 eV, the mean ε₂, smoothed by 0.1 eV, has peaks of 0.95 at 6.0 eV, 2.2 at 8.8 eV and 2.8 at 9.7 eV.", "With an empty 5f shell, the real absorption can begin far under HSE06's gap. UO₃'s begins about 1 eV under it (Wei et al., Chem. Sci. 16, 6744, 2025), and uranyl salts absorb from 2.5 eV (Skrodzki et al., Sci. Rep. 8, 11629, 2018), though our HSE06 gives UO₂F₂ a gap of 5.0 eV. If p, d or f levels of uranium form a band edge, spin–orbit coupling mixes them, which can brighten a weak or forbidden transition, though not one that parity forbids, and can shrink the spread between polarisations. r²SCAN misplaces the f levels of uranium, so the transitions from or to them are unreliable.", "Spin–orbit coupling, which is left out, narrows the least direct gap by 0.27 eV, and may move the onsets by as much.", "A uranyl group also absorbs light from about 2.5 eV (Skrodzki et al., 2018, Sci. Rep. 8, 11629), by an excitation within the group, which a band gap leaves out.", "The remaining notes are on the crystal's structure and ground state.", "The ground state's band edges weren't searched for again with spin–orbit coupling, so its gap with that may be too wide."]}, "run_times": {"this_property": ["HSE06 single point with band energies (56 atoms, 4 k-points, bands at 6 k-points): 7.1 min on 32 vCPUs (AMD EPYC).", "r²SCAN single point with independent-particle optics (56 atoms, 24 k-points, 12-point k-mesh for the optics, 489 bands, k·p interpolation between the k-points): 1.9 min on 16 vCPUs (AMD EPYC).", "r²SCAN single point with independent-particle optics (56 atoms, 24 k-points, 1 k-point for the optics, 147 empty bands): 74 s on 16 vCPUs (AMD EPYC).", "Together these used 4.6 vCPU-hours."]}}